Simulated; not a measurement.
{"formula": "Rb3AcNp2Te6", "space_group": "C2/m", "property": "band gap", "method": {"name": "HSE06, without phonons or spin–orbit coupling", "program": "dft", "known_error": "We have no test on such magnets, and in our tests on four magnetic dioxides of actinides HSE06 missed the measured gap by 0.3 eV on average."}, "notes": ["The least direct gap is taken within one spin.", "Spin–orbit coupling, which is left out, splits the 5f bands of neptunium, and may change this gap markedly.", "HSE06 with spin–orbit coupling isn't set up here for magnets.", "Coordinates of k are in the reciprocal axes of the conventional cell.", "The remaining notes are on the crystal's structure and ground state.", "A partly filled 5f shell has several states in r²SCAN, and a calculation can end in one that is up to 0.1 eV per atom above the lowest, with another gap and another ranking of the magnetic orders.", "The ground state's moments on neptunium are the spins alone, without the orbital moments that spin–orbit coupling brings. The real moments on neptunium, and their order, may be quite different, or they may vanish.", "Spin–orbit coupling, which is left out, splits the 5f bands of neptunium, and may change the band gap markedly.", "r²SCAN+rVV10 can choose the wrong magnetic order, or give one to a crystal that really has none."], "caution": "Some of these results are doubtful; see the notes after them.", "structure": {"cell": {"a": 8.119, "b": 14.094, "c": 8.865, "beta": 107.95}, "sites": [["Rb", "2a", 0, 0, 0], ["Rb", "4g", 0, 0.3369, 0], ["Ac", "2d", 0, 0.5, 0.5], ["Np", "4h", 0, 0.1673, 0.5], ["Te", "4i", 0.2234, 0, 0.7085], ["Te", "8j", 0.243, 0.3275, 0.7103]], "relaxed_in": "r²SCAN+rVV10", "starting_structure": "a calculated one from the Alexandria database"}, "values": {"band_gap_eV": 1.62, "gap_type": "indirect", "valence_top_at": "Γ", "conduction_bottom_at": "zone-boundary point k = (0, 1, 0)", "least_direct_gap_eV": 2.11, "least_direct_gap_at": "zone-boundary point k = (0.5, 0.5, −0.5)", "band_gap_with_spin_orbit_eV": null}, "ground_state": {"method": "r²SCAN+rVV10", "program": "dft", "energy_above_hull_meV_per_atom": 5, "band_gap_eV": 1.03, "magnetic_order": "ferromagnetic", "kind_of_order_is_decided_in_this_method": false}, "notes_on_the_results": {"notes": ["Both edges belong to the majority spin.", "HSE06's state is the lower of two that were found with the d or f orbitals filled differently, by 16 meV per atom.", "The remaining notes are on the crystal's structure and ground state.", "The magnetic order is undecided, since the states that were compared may fill their orbitals differently.", "The gap depends on the magnetic order: on the k-points of the final runs in r²SCAN+rVV10, an order with opposed spins at +2.2 meV per Np has a gap about 0.3 eV wider than the given order's."]}, "run_times": {"this_property": ["HSE06 single point with band energies, 2 runs (12 atoms, 12 k-points, bands at 5 k-points, spin-polarised): 5.8 to 9.7 min each on 32 vCPUs (Intel Xeon).", "PBEsol+U single point, 3 runs (12 atoms, 6 k-points, spin-polarised): 27 s to 8.7 min each on 4 vCPUs (Intel Xeon), summing to 10 min.", "PBEsol+U search for the lowest filling of the orbitals (12 atoms, 6 k-points, spin-polarised, light settings): 2.8 min on 4 vCPUs (Intel Xeon).", "Together these used 9.2 vCPU-hours."]}}